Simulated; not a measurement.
{"formula": "ZnInVF6", "space_group": "C2", "property": "surface energy and band edges", "of": {"face": "(1 0 0)", "termination": "half a plane of F, with half a plane of F at 0.66 Å and F at 1.00 Å beneath it as cut"}, "method": {"name": "r²SCAN+U (U = 1 eV on V) on a slab, with HSE06 for the band edges that are marked so", "program": "dft", "known_error": "Magnets with a gap are untested, and on ten faces of other crystals ionisation energies were on average 0.8 eV too low in r²SCAN and 0.4 eV off in HSE06, and up to 1.7 and 1.1 too low. No slab in those tests had a U."}, "notes": ["The slab was started in the crystal's magnetic order, and no other was tried at the face.", "The band edges are the crystal's own, and leave out the face's states in the gap.", "The moments are sizes, for each element's outermost atoms, however deep those lie. Each is within a sphere whose radius is about 0.4 of its atom's shortest bond, so a change in that bond at the face changes the value by that alone.", "The cut isn't flat, but goes round some atoms.", "The cut breaks 7.4 In–F (2.69 to 2.76 Å) and 7.4 Zn–F (2.02 to 2.06 Å) bonds per nm², for the two new faces together.", "The slab is bare and stoichiometric. A learned potential (PET-OMat) chose its cut and starting positions, from which r²SCAN+U relaxed it, with its middle held. A reconstruction may have been missed.", "The remaining notes are on the crystal's structure and ground state.", "In our tests on five chlorides and bromides, the gap in r²SCAN with a U was up to 1.5 eV too narrow. We have tested no fluoride, whose gap may be several eV too narrow.", "r²SCAN+U can choose the wrong magnetic order, or give one to a crystal that really has none.", "With a U, an order of the d orbitals can distort a crystal far more than it really does."], "caution": "Some of these results are doubtful; see the notes after them.", "structure": {"cell": {"a": 5.393, "b": 9.181, "c": 5.9, "beta": 90.64}, "sites": [["Zn", "2a", 0, 0, 0], ["In", "2b", 0, 0.6768, 0.5], ["V", "2a", 0, 0.3373, 0], ["F", "4c", 0.1194, 0.1741, 0.1834], ["F", "4c", 0.182, 0.4732, 0.1853], ["F", "4c", 0.1958, 0.8531, 0.184]], "relaxed_in": "r²SCAN+U (U = 1 eV on V)", "starting_structure": "a calculated one from the Alexandria database", "slab": {"atoms": 54, "thickness_A": 16.2, "surface_cell": {"a": 5.9, "b": 9.18, "gamma": 90.0}}}, "values": {"surface_energy_J_per_m2": 0.43, "ionisation_energy_eV": 6.08, "electron_affinity_eV": 4.42, "ionisation_energy_hse06_eV": 6.81, "electron_affinity_hse06_eV": 3.58, "gap_at_face_eV": 1.51, "filled_surface_states_above_valence_top_eV": 0.14, "tensile_surface_stress_averaged_over_directions_N_per_m": 0.1, "outer_atoms_move_out_from_slab_middle_A": {"F": -0.29}, "moment_within_spheres_of_topmost_atoms_μB": {"V": 1.49}, "their_moment_within_spheres_in_the_crystal_μB": {"V": 1.54}}, "ground_state": {"method": "r²SCAN+U", "program": "dft", "energy_above_hull_meV_per_atom": 49, "magnetic_order": "ferromagnetic", "kind_of_order_is_decided_in_this_method": false}, "notes_on_the_results": {"notes": ["Relaxing moves In atoms by up to 1.1 Å, so the values are of a face that has rearranged, and may no longer end as it was cut.", "In HSE06 the crystal and the slab may have their open shells in different states, so its band edges are less sure.", "In the slab's middle, the orbitals that have a U started from the crystal's own filling. Near its faces they went on from a thinner slab's, which had started from that too. The free atoms were slightly shaken. Some or all of the outer V ions ended in another filling than the crystal's. The outer ions' other fillings weren't searched, and one may lie lower.", "The remaining notes are on the crystal's structure and ground state.", "The crystal's relaxation began in space group P312 with 9 atoms in the primitive cell, and didn't keep that symmetry.", "The magnetic order is undecided, since the lowest states are too close to rank with confidence.", "The gap depends on the order: in r²SCAN+U and on the same k-points, another state, with opposed spins and no net moment, has a gap that is 0.13 eV wider."]}, "run_times": {"this_property": ["The learned potential PET-OMat, first guess at the structure, which DFT may not use (9 atoms): 13 s on 4 vCPUs (AMD EPYC).", "The learned potential PET-OMat, screening and relaxations of candidate slabs, 4 runs (at most 96 atoms): from 62 s (1 face) to 5.6 min (14 faces) on 16 vCPUs, summing to 10 min.", "r²SCAN+U relaxation in a fixed cell, 11 runs (spin-polarised): from 19 s (9 atoms, 108 k-points, 6 steps) to 6.5 min (54 atoms, 6 k-points, cell with vacuum, 22 steps) on 16 vCPUs (AMD EPYC), summing to 26 min.", "r²SCAN+U single point, 18 runs (spin-polarised): from 16 s (18 atoms, 60 k-points) to 14 min (72 atoms, 55 k-points, cell with vacuum) on 16 vCPUs, summing to 40 min.", "r²SCAN+U single point, 3 runs (9 atoms, spin-polarised): from 16 s to 25 s (both of those: 108 k-points) on 4 vCPUs (AMD EPYC), summing to 60 s.", "r²SCAN+U single point (144 atoms, 30 k-points, spin-polarised, cell with vacuum): 23 min on 32 vCPUs (AMD EPYC).", "r²SCAN+U single point with band energies, 3 runs (spin-polarised, cell with vacuum): from 2.1 min (54 atoms, 12 k-points, bands at 22 k-points) to 3.5 min (81 atoms, 9 k-points, bands at 17 k-points) on 16 vCPUs (AMD EPYC), summing to 7.9 min.", "r²SCAN+U single point with band energies (9 atoms, 48 k-points, bands at 1 k-point, spin-polarised): 8 s on 4 vCPUs (AMD EPYC).", "HSE06 single point with band energies (9 atoms, 48 k-points, bands at 3 k-points, spin-polarised): 42 s on 16 vCPUs (AMD EPYC).", "HSE06 single point, 3 runs (spin-polarised, cell with vacuum): from 70 min (36 atoms, 6 k-points) to 2.3 h (54 atoms, 4 k-points) on 16 vCPUs (AMD EPYC), summing to 4.8 h.", "Together these used 112 vCPU-hours.", "These runs were for 7 cuts of its faces together."]}}